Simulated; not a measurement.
{"property": "capture of carriers at a defect's level", "host": "monoclinic HfO₂", "formula": "HfO2", "space_group": "P2_1/c", "defect": "an interstitial Au", "symbol": "Au_i", "level": "(0/-1)", "series": ["Capture at the levels of Au_i in monoclinic HfO₂", "Capture at the (0/-1) level of Au_i in monoclinic HfO₂, alone and with a neighbouring defect", "Capture at the (0/-1) level of interstitials in monoclinic HfO₂", "Capture at the (0/-1) level of interstitial Au, in several hosts"], "method": "Every value is calculated by DFT, and not measured, in our plane-wave PAW DFT code. Each is under its method's name: the screened hybrid HSE06; DD-r²SCAN, which is r²SCAN with a share of 1/ε∞ = 0.22 of unscreened exact exchange; the middle-range hybrid HISS; or plain r²SCAN, whose gap is too narrow. The cell has 144 sites, on r²SCAN's lattice, with one mean-value k-point and smooth cutoffs centred on 510 eV (HSE06 and HISS) and 540 eV (DD-r²SCAN and r²SCAN). Each charge's start came from a search of many sites, shapes and spins in r²SCAN and HSE06. HSE06 relaxed those starts. To find two states that a downhill path joins, one charge's structure is then given the other charge and relaxed. Each method relaxed both states at those spins, and followed each along the line through the minima, with closed shells kept unpolarised. Lower electronic states were searched for at both minima's structures, and not at the other points. The points take a looser SCF tolerance than the default, which moved a test's energy by under 0.2 meV. Where the carrier leaves its orbital on the defect, the difference of the two curves is extended as a straight line. Levels have Kumagai and Oba's correction (Phys. Rev. B 89, 195205), and count from that method's own band edges. The ions beyond the cell are added, as a second vibration that a point charge displaces, to the relaxation energies, Huang–Rhys factors, light, barriers and cross-sections. Cross-sections follow Alkauskas, Yan and Van de Walle (Phys. Rev. B 90, 075202), on each method's anharmonic curves. All take HSE06's electron–phonon coupling with the bands within 26 meV of the edge, uncorrected for the cell's charge, and a point charge's Sommerfeld factor at HSE06's harmonic mean mass. That analysis is by our own code. There is no spin–orbit coupling, dispersion term, vibrational entropy or narrowing of the gap by vibrations.", "lab_check": {"result": "This kind missed most of the marks that were set before it was compared with measurements. Only its levels passed. The figures are HSE06's, mostly for Si, Ge and GaN, and no gate oxide or silicon nitride was checked.", "levels": "Passed in HSE06 and DD-r²SCAN, and missed in the other two. 55 of 57 were found, and missed by 0.13 eV on average (10% of the gap), and by up to 0.67. DD-r²SCAN's missed by 0.13, HISS's by 0.18 and r²SCAN's by 0.28. Differences within a host missed by 0.14 eV, which is 90% of their mean size, though those over 0.2 eV had the right sign in 93% of pairs. The only three in oxides (Ga₂O₃ and ZnO) were all about 0.4 eV too shallow (34 to 71% of their depth). HSE06's gaps of GaN and AlN are 8% too narrow, and the other hybrids' 5 to 16% too wide. Oxides' gaps may be further off.", "relaxation_energies": "Missed. 20 were too large by 0.17 eV on average (53% of the measured mean), as an offset and not a factor, and the other hybrids' were larger still. In GaN about 0.07 eV of that comes from how the measured ones are defined. Changes within a host were good to 28%, and those over 0.1 eV had the right sign in 96% of pairs. Ten phonon energies were 37% too low, largely as they leave out the ions beyond the cell.", "light": "Missed. All 16 energies were too low, by 0.45 eV on average (17%; DD-r²SCAN's missed by 12% and HISS's by 11%) and by up to 1.3 in ZnO, though changes over 0.2 eV within a host all had the right sign. Ten widths in GaN were within 11% on average, but their order was unreliable.", "cross_sections": "Missed badly. 30 of 44 got a value. The 16 that release under three times their relaxation energy were off by a median factor of 10, and by up to 10⁵. The other 14 were off by a median factor of about 6,000, and by up to 10¹⁰ or more, nearly all too low, as were all 7 at attractive centres.", "barriers": "Missed. The cross-sections' own had a value for only 11, which missed by 0.02 eV on average, or as much as their size. Of the 16 classical barriers on the curves, 8 were under 0.1 eV, and the rest were 0.12 to 2.3 eV. So a high barrier or a small cross-section here doesn't show that the real capture is slow."}, "known_error": "A random sample, of 69 levels of 25 defects, was repeated in HSE06 in a cell about twice as large, at one k-point. In gaps over 2 eV the levels moved by 0.3% of the gap on average, the relaxation energies by 1.5% of their mean and the barriers by 5% of theirs. In narrower gaps those were 1.3%, 7% and 27%, the last mostly in a few cases. Cross-sections typically moved under twofold, but at worst by over 10⁵ (in Ge). By the later, fuller set of those repeats, about one in nine distances between the minima, and one in seven Huang–Rhys factors, moved by 10% or more. Searching 26 crossings in all coordinates changed their barriers by about 20% of their mean, and lowered 5 by over 0.1 eV. In a small cell, VASP's HSE06 repeated 172 sums of the two relaxation energies to 0.3% of their mean in the wider gaps, and to 0.5% in the narrower. In one more it ended in another electronic state, and was 55% higher. A barrier that rests on an extended curve is rough. Searching 47 defects again, with three times the random moves, found a state that was over 0.1 eV lower at 5 of their 154 stable charges (3%), all in oxides.", "definitions": "Q is the mass-weighted distance along the straight line from the higher charge's minimum (x = 0) to the lower's (x = 1). A charge's relaxation energy is its energy at the other's structure above its own minimum. Its phonon energy is from the cell's curvature along Q about that minimum, and its Huang–Rhys factor counts the phonons in its relaxation. A barrier on the curves is the least classical energy at which the two states meet, with the carrier at its band's edge. Tunnelling or a crossing off the line can make a real activation energy far lower, and a repulsive centre's field adds to it. Marcus's is (released − λ)²/4λ, for the mean relaxation energy λ, where the two are within twofold. A capture is inverted if it releases more than the final charge's relaxation energy. Light's energies are vertical ones, between the level and that band's edge. They're given where they lie in the gap and both charges keep the carrier on the defect, and don't show that it glows. A width is at half height, for a Gaussian. It takes one vibration along the line for all those in the cell, and so is narrower than they would give wherever soft and stiff ones both take part. A cross-section is for direct capture by many phonons alone, into one final structure, and is the coefficient over √(3kT/m), with the density-of-states mass. It leaves out capture through excited or hydrogen-like states, other vibrations, Auger capture and light, so a real one can be far larger. The carrier is taken to be in its band, though many oxides trap holes by themselves. A host's atom between the sites, with an empty site beside it, has sometimes just swung aside by about 1 Å, with its bonds whole. A small v is a vacancy.", "notes_with_values_in_HSE06_unless_they_name_another_method": ["In this host HSE06 traps a hole with no defect, about 0.11 eV from its band's edge. So a defect binds one only by as much as its level is deeper than that.", "Some of these results are doubtful; see the notes after them."], "band_gap_eV": {"HSE06": 5.72, "DD-r²SCAN": 6.58, "HISS": 6.58, "r²SCAN": 4.59}, "level_above_valence_band_eV": {"HSE06": 3.58, "DD-r²SCAN": 4.02, "HISS": 4.24, "r²SCAN": 2.72}, "distance_between_the_minima_u½Å": {"HSE06": 9.68, "DD-r²SCAN": 9.83, "HISS": 9.57, "r²SCAN": 10.05}, "longest_move_of_an_atom_Å": {"HSE06": 1.02, "DD-r²SCAN": 1.03, "HISS": 1.03, "r²SCAN": 1.03}, "part_of_each_relaxation_energy_from_ions_beyond_the_cell_eV": 0.28, "states": [{"charge": 0, "net_spin_μB": 1, "structure_in_HSE06": "One Au lies between the sites, with 6 O at 2.17 to 2.71 Å and 4 Hf at 2.58 to 2.81 Å.", "relaxation_energy_eV": {"HSE06": 1.62, "DD-r²SCAN": 1.64, "HISS": 1.72, "r²SCAN": 1.5}, "phonon_energy_meV": {"HSE06": 21, "DD-r²SCAN": 21, "HISS": 22, "r²SCAN": 20}, "Huang_Rhys_factor": {"HSE06": 67.0, "DD-r²SCAN": 68.0, "HISS": 69.0, "r²SCAN": 63.0}}, {"charge": -1, "net_spin_μB": 0, "structure_in_HSE06": "One O lies between the sites, with 3 Hf at 2.10 to 2.15 Å and 4 O at 2.35 to 2.63 Å. One Au lies between the sites, with 8 O at 2.27 to 2.93 Å and 4 Hf at 2.55 to 2.85 Å. A 3-fold site of O is empty, 1.55 Å from the O and 1.37 Å from the Au. Those two atoms are 2.91 Å apart. Only an atom's twelve nearest neighbours are counted, and others may be as near as the last.", "relaxation_energy_eV": {"HSE06": 1.19, "DD-r²SCAN": 1.26, "HISS": 1.3, "r²SCAN": 1.14}, "phonon_energy_meV": {"HSE06": 20, "DD-r²SCAN": 20, "HISS": 21, "r²SCAN": 19}, "Huang_Rhys_factor": {"HSE06": 49.0, "DD-r²SCAN": 52.0, "HISS": 52.0, "r²SCAN": 48.0}}], "electron_capture": {"reaction": "Au_i(0) + e⁻ → Au_i(-1)", "centre": "neutral", "energy_released_eV": {"HSE06": 2.14, "DD-r²SCAN": 2.57, "HISS": 2.33, "r²SCAN": 1.87}, "Marcus's_barrier_eV": {"HSE06": 0.1, "DD-r²SCAN": 0.21, "HISS": 0.11, "r²SCAN": 0.06}, "emitted_light_eV": {"HSE06": 0.95, "DD-r²SCAN": 1.31, "HISS": 1.03, "r²SCAN": 0.73}, "its_width_at_0_K_eV": {"HSE06": 0.39, "DD-r²SCAN": 0.39, "HISS": 0.39, "r²SCAN": 0.38}, "absorbed_light_that_frees_the_carrier_eV": {"HSE06": 3.76, "DD-r²SCAN": 4.21, "HISS": 4.05, "r²SCAN": 3.37}, "doubts_on_the_cross_section": "With the coupling at Au_i(0) instead, HSE06 gives 4.2e-19 cm².", "direct_multiphonon_cross_section_at_300_K_cm²": {"HSE06": 4.1e-17, "DD-r²SCAN": 7.5e-20, "HISS": 1.2e-17, "r²SCAN": 1e-15}, "its_range_among_the_hybrids_in_decades": 2.7, "in_HSE06": {"coupling_eV_per_u½Å": 0.037, "coupling_taken_at": "Au_i(-1)", "Sommerfeld_factor_at_300_K": 1.0, "coefficient_at_300_K_cm³_per_s": 3.9e-10, "cross_section_cm²": {"150 K": 2.9e-17, "450 K": 8.4e-17}, "its_activation_energy_near_300_K_eV": 0.03}}, "hole_capture": {"reaction": "Au_i(-1) + h⁺ → Au_i(0)", "centre": "attractive", "energy_released_eV": {"HSE06": 3.58, "DD-r²SCAN": 4.02, "HISS": 4.24, "r²SCAN": 2.72}, "barrier_on_the_curves_eV": {"DD-r²SCAN": "over 2.5", "HISS": "over 2.5"}, "Marcus's_barrier_eV": {"HSE06": 0.84, "DD-r²SCAN": 1.13, "HISS": 1.23, "r²SCAN": 0.37}, "emitted_light_eV": {"HSE06": 1.96, "DD-r²SCAN": 2.37, "HISS": 2.52, "r²SCAN": 1.22}, "its_width_at_0_K_eV": {"HSE06": 0.41, "DD-r²SCAN": 0.41, "HISS": 0.41, "r²SCAN": 0.4}, "absorbed_light_that_frees_the_carrier_eV": {"HSE06": 4.77, "DD-r²SCAN": 5.27, "HISS": 5.55, "r²SCAN": 3.86}, "doubts_on_the_cross_section": "An attractive centre often captures much faster through its hydrogen-like states.", "direct_multiphonon_cross_section_at_300_K_cm²": {"HSE06": "under 1e-24", "DD-r²SCAN": "under 1e-24", "HISS": "under 1e-24", "r²SCAN": 5e-19}, "in_HSE06": {"coupling_eV_per_u½Å": 0.0063, "coupling_taken_at": "Au_i(0)", "Sommerfeld_factor_at_300_K": 15.0}}, "agreement_between_methods": {"the_level_lies": {"in the gap's upper half": "HSE06, DD-r²SCAN, HISS and r²SCAN"}, "the_lower_barrier_on_the_curves_is": {"the electron's": "HSE06, DD-r²SCAN, HISS and r²SCAN"}, "the_electron's_capture_is": {"inverted": "HSE06, DD-r²SCAN, HISS and r²SCAN"}, "the_hole's_capture_is": {"inverted": "HSE06, DD-r²SCAN, HISS and r²SCAN"}, "range_of_λ_among_the_hybrids_as_percent_of_its_mean": 7}, "atoms_in_HSE06": {"orbital_that_takes_the_carrier": "By Löwdin's projections at x = 0.44 and one k-point, which can make like atoms differ, it has 28% on Au1 (mostly s), 14% on O2 (mostly p), 10% on Hf4 (mostly d), 8% on O1 (mostly p) and 5% on O6 (mostly p), and 2% on the half of the atoms that is furthest from the defect.", "bonds_and_near_distances_that_change_most_Å_from_0_to_-1": ["Hf6–O2 3.153 → 2.155", "O2–Hf1 2.234 → 3.230", "O2–Au1 2.265 → 2.906", "O7–Hf7 3.554 → 2.939", "Hf6–O8 2.138 → 2.486", "Hf5–Au1 3.136 → 2.846"], "columns": "atom | place at x = 0, in Å from the defect's middle | move to x = 1, in Å | moments at x = 0 and 1, in μB | Bader charges likewise", "nearest_atoms": ["Au1 | 0.00 0.00 0.00 | -0.04 -0.23 0.21 | 0.27 0.00 | -0.12 -0.54", "O1 | -1.24 1.75 0.33 | 0.03 -0.04 -0.10 | 0.07 0.00 | -1.27 -1.31", "O2 | -0.74 -1.58 1.44 | 0.12 -0.74 0.69 | 0.18 0.00 | -1.26 -1.35", "O3 | 1.97 0.97 -0.83 | -0.11 0.01 0.02 | 0.07 0.00 | -1.36 -1.39", "Hf1 | -2.38 -0.15 0.98 | -0.11 0.13 -0.11 | 0.02 0.00 | 2.68 2.64", "O4 | 1.41 1.11 1.85 | 0.03 0.02 0.00 | 0.02 0.00 | -1.40 -1.40", "Hf2 | 1.22 -0.54 -2.28 | -0.01 -0.02 0.04 | 0.08 0.00 | 2.69 2.72", "O5 | -0.53 0.63 -2.51 | -0.03 -0.06 0.08 | 0.03 0.00 | -1.35 -1.37", "O6 | 0.07 -2.17 -1.62 | 0.03 -0.04 -0.04 | 0.05 0.00 | -1.35 -1.35", "Hf3 | 0.72 2.63 0.47 | -0.01 -0.03 -0.02 | 0.01 0.00 | 2.71 2.74", "Hf4 | 0.72 -2.69 0.38 | -0.06 -0.07 0.09 | 0.06 0.00 | 2.71 2.66", "Hf5 | 0.26 -0.56 3.08 | -0.06 -0.05 -0.06 | 0.00 0.00 | 2.76 2.71", "O7 | -0.95 -1.94 3.91 | -0.18 0.45 0.37 | 0.01 0.00 | -1.34 -1.33", "Hf6 | -2.59 -3.10 3.49 | 0.31 0.17 -0.13 | 0.00 0.00 | 2.78 2.77", "O8 | -4.15 -4.22 4.43 | 0.01 0.03 0.00 | 0.00 0.00 | -1.41 -1.41", "Hf7 | -3.03 -0.09 6.11 | 0.04 -0.04 -0.02 | 0.00 0.00 | 2.77 2.78"]}, "curves_in_HSE06": {"columns": "x | Q in u½Å | the cell's energy in eV above its own minimum, of Au_i(0) | of Au_i(-1). Brackets mark a point that the curve leaves out, as one charge's electrons are changing their state there or before it, and a dash one that wasn't obtained.", "points": ["-0.55 | -5.34 | 2.632 | 4.274", "-0.43 | -4.16 | 1.436 | 2.961", "-0.30 | -2.95 | 0.637 | 2.020", "-0.19 | -1.83 | 0.218 | 1.443", "0.00 | 0.00 | 0.000 | 0.907", "0.11 | 1.08 | 0.052 | 0.742", "0.22 | 2.15 | 0.178 | 0.636", "0.33 | 3.23 | 0.340 | 0.555", "0.44 | 4.30 | 0.509 | 0.473", "0.56 | 5.38 | 0.667 | 0.377", "0.67 | 6.45 | 0.812 | 0.263", "0.78 | 7.53 | 0.953 | 0.144", "0.89 | 8.60 | 1.115 | 0.044", "1.00 | 9.68 | 1.334 | 0.000", "1.21 | 11.69 | 2.054 | 0.247", "1.31 | 12.71 | 2.660 | 0.633", "1.44 | 13.94 | 3.700 | 1.429", "1.57 | 15.16 | 5.103 | 2.618"]}, "host_crystal": {"primitive_cell_Å": ["5.1136 0.0000 -0.0068", "0.0000 5.1816 0.0000", "-0.8647 0.0000 5.2237"], "supercell_matrix": [[-1, 2, -1], [1, 2, 1], [2, -1, -1]], "nearest_image_Å": 12.4, "means_over_directions_in_r²SCAN": {"optical_permittivity": 4.55, "static_permittivity": 17.6, "mean_longitudinal_optical_phonon_meV": 83}, "masses_of_one_band_and_valley_in_HSE06": {"electron": {"density_of_states": 1.6, "harmonic_mean": 1.3}, "hole": {"density_of_states": 3.1, "harmonic_mean": 2.7}}}, "notes_on_the_results": {"notes_with_values_in_HSE06_unless_they_name_another_method": ["Au_i(0) is never the lowest charge (a negative U), by at least 0.26 eV: +1 and -1 are equal at 3.84 eV from the valence band's edge.", "In HSE06, DD-r²SCAN, HISS and r²SCAN an atom moves by over 0.6 Å, so one straight vibration describes the change only roughly.", "In DD-r²SCAN and HISS the bound on the hole's barrier holds only on this straight line. Two parabolas with the mean relaxation energy would cross at under half that height, so a bent path may be far lower."]}, "run_times": ["HSE06 relaxation and search for lower electronic states in our DFT code, 3 runs (145 atoms): 30 to 48 s each on one H100.", "HSE06 in our DFT code: both charges' relaxations, the points of both curves, and the searches for lower electronic states (145 atoms): 290 s on one H100.", "HSE06 relaxation of the perfect supercell, and band edges in the primitive cell, in our DFT code (144 atoms): 19 s on one H200.", "HSE06 electron–phonon couplings with the band edges in our DFT code (145 atoms): 166 s on one H100.", "DD-r²SCAN in our DFT code: both charges' relaxations, the points of both curves, and the searches for lower electronic states (145 atoms): 364 s on one H100.", "DD-r²SCAN relaxation of the perfect supercell, and band edges in the primitive cell, in our DFT code (144 atoms): 17 s on one H200.", "HISS in our DFT code: both charges' relaxations, the points of both curves, and the searches for lower electronic states (145 atoms): 364 s on one H100.", "HISS relaxation of the perfect supercell, and band edges in the primitive cell, in our DFT code (144 atoms): 49 s on one H200.", "r²SCAN in our DFT code: both charges' relaxations, the points of both curves, and the searches for lower electronic states (145 atoms): 1,635 s on 32 vCPUs (AMD EPYC 9755).", "r²SCAN relaxation of the perfect supercell, and band edges in the primitive cell, in our DFT code (144 atoms): 20 s on 32 vCPUs (AMD EPYC)."]}